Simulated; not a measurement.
{"formula": "ScInF4", "space_group": "C2/c", "property": "refractive index and optical absorption", "method": {"name": "r²SCAN by independent particles, moved to HSE06's gap, without excitons, local fields, phonons or spin–orbit coupling", "program": "dft", "known_error": "In our tests on 54 crystals with direct gaps over 1.2 eV, it missed the refractive index measured below the gap by 3% on average, while Abbe numbers were about a quarter too high, and absorption near the edge was often only half the measured."}, "notes": ["The onsets share the error of HSE06's gap. In our tests on 31 oxides and halides of Zn, Cd, Ga, In, Ge, Sn or Sb, HSE06's gap was nearly always narrower than the measured one, by 0.55 eV on average.", "The remaining notes are on the crystal's structure and ground state.", "The gap of a halide in r²SCAN is typically 25 to 35% too narrow, by our tests."], "structure": {"cell": {"a": 13.426, "b": 5.235, "c": 5.733, "beta": 106.05}, "sites": [["Sc", "4c", 0.25, 0.25, 0], ["In", "4e", 0, 0.2521, 0.25], ["F", "8f", 0.1078, 0.1024, 0.9403], ["F", "8f", 0.2084, 0.4564, 0.6865]], "relaxed_in": "r²SCAN", "starting_structure": "a calculated one from the Alexandria database"}, "values": {"refractive_index_at_long_wavelengths": 1.77, "electronic_permittivity": 3.14, "refractive_index_at_589_nm": 1.83, "refractive_index_at_589_nm_by_polarisation": {"perpendicular to the bc plane": 1.78, "along b": 1.81, "along c": 1.89}, "birefringence_at_long_wavelengths": 0.074, "birefringence_at_589_nm": 0.107, "abbe_number": 19, "onset_of_direct_absorption_at_1_per_μm_eV": 4.03, "onset_above_band_gap_eV": 0.36, "onset_of_direct_absorption_at_10_per_μm_eV": 4.47, "direct_absorption_at_589_nm_per_μm": 0, "efficiency_of_an_ideal_solar_cell_0.5_μm_thick_by_direct_absorption_percent": 0.0}, "ground_state": {"method": "r²SCAN", "program": "dft", "energy_above_hull_meV_per_atom": 16, "magnetic_order": "none"}, "notes_on_the_results": {"notes": ["Every transition is moved up by 0.80 eV, which makes the least direct gap 3.78 eV, as in HSE06. The band gap in HSE06 is 3.67 eV, and without phonons nothing is absorbed between the two.", "The transition across r²SCAN's least direct gap, at Γ, is weak: its Kane energy 2|p|²/m is 0.04 eV, as a mean over polarisations. The first transition at that point whose mean Kane energy is 1 eV or more lies 0.24 eV higher.", "Some polarisation reaches 1 per μm at 4.01 eV, and at 4.30 eV all of them do, a spread of 0.29 eV. The first polarisation lies at 26° from c and the last along b, 90° apart.", "Up to 11 eV, the mean ε₂, smoothed, has peaks of 4.2 at 4.8 eV, 4.2 at 6.6 eV and 3.3 at 8.9 eV."]}, "run_times": {"this_property": ["HSE06 single point with band energies (12 atoms, 48 k-points, bands at 3 k-points): 20 s on 16 vCPUs (AMD EPYC).", "r²SCAN single point with independent-particle optics, 2 runs (12 atoms, 100 k-points): 20 s (1 k-point for the optics, 31 empty bands) and 9.5 min (51 empty bands) on 4 vCPUs (AMD EPYC).", "Together these used 45 vCPU-minutes."]}}